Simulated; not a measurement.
{"formula": "AgBO2", "space_group": "I-42d", "property": "refractive index and optical absorption", "method": {"name": "r²SCAN by independent particles, moved to HSE06's gap, without excitons, local fields, phonons or spin–orbit coupling", "program": "dft", "known_error": "In our tests on 54 crystals with direct gaps over 1.2 eV, it missed the refractive index measured below the gap by 3% on average, while Abbe numbers were about a quarter too high, and absorption near the edge was often only half the measured."}, "notes": ["The onsets share the error of HSE06's gap. In our tests on 80 compounds of Cu or Ag, HSE06 missed the measured gap by 0.35 eV on average, and was usually too narrow.", "The remaining notes are on the crystal's structure and ground state.", "r²SCAN puts Cu's and Ag's filled d levels too high, so such a compound's gap is typically 0.8 to 1.5 eV too narrow, and can close."], "caution": "Some of these results are doubtful; see the notes after them.", "structure": {"cell": {"a": 4.671, "c": 6.761}, "sites": [["Ag", "4a", 0, 0, 0], ["B", "4b", 0, 0, 0.5], ["O", "8d", 0.4108, 0.25, 0.125]], "relaxed_in": "r²SCAN", "starting_structure": "a guess, made by putting other elements into a known structure and scaling its cell"}, "values": {"refractive_index_at_long_wavelengths": 2.0, "electronic_permittivity": 3.98, "refractive_index_at_589_nm": 2.03, "birefringence_at_long_wavelengths": 0.002, "birefringence_at_589_nm": 0.002, "abbe_number": 36, "onset_of_direct_absorption_at_1_per_μm_eV": 3.47, "onset_above_band_gap_eV": 0.58, "onset_of_direct_absorption_at_10_per_μm_eV": 5.37, "direct_absorption_at_589_nm_per_μm": 0, "efficiency_of_an_ideal_solar_cell_0.5_μm_thick_by_direct_absorption_percent": 1.2}, "ground_state": {"method": "r²SCAN", "program": "dft", "energy_above_hull_meV_per_atom": 133, "magnetic_order": "none"}, "notes_on_the_results": {"notes": ["Every transition is moved up by 1.22 eV, which makes the least direct gap 3.34 eV, as in HSE06. The band gap in HSE06 is 2.88 eV, and without phonons nothing is absorbed between the two.", "The transition across r²SCAN's least direct gap, at Γ, is weak: its Kane energy 2|p|²/m is 0.20 eV, as a mean over polarisations (0.00 across c and 0.59 along c). The first transition at that point whose mean Kane energy is 1 eV or more lies 2.44 eV higher.", "Some polarisation reaches 1 per μm at 3.39 eV, and at 3.48 eV all of them do, a spread of 0.09 eV. By axis, it is first reached at 3.48 eV across c and 3.39 eV along c.", "Up to 10 eV, the mean ε₂, smoothed, has a peak of 2.5 at 7.4 eV.", "Sunlight (AM1.5G) offers 2.5 mA/cm² above the band gap of 2.88 eV, of which a film 500 nm thick on a mirror, with no reflection at its front, absorbs 0.5 by direct transitions. With only the radiative loss of a perfect absorber with that gap, a film's efficiency would be 1.2%. With so indirect a gap a real film also absorbs with a phonon's help, as silicon does, and could be far more efficient.", "Spin–orbit coupling, which is left out, narrows the band gap by 0.07 eV, and may move the onsets by as much.", "The remaining notes are on the crystal's structure and ground state.", "The crystal's relaxation moved far from the starting structure.", "Another structure of this formula, one from the Materials Project in space group Pbcn, lies 133 meV per atom below the crystal."]}, "run_times": {"this_property": ["HSE06 single point with band energies (8 atoms, 5×5×5 k-mesh, bands at 6 k-points): 15 s on 16 vCPUs (AMD EPYC).", "r²SCAN single point with independent-particle optics, 2 runs (8 atoms, 6×6×6 k-mesh): 7 s (1 k-point for the optics, 12 empty bands) and 46 s (20 empty bands) on 4 vCPUs (AMD EPYC).", "Together these used 7.5 vCPU-minutes."]}}